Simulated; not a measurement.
{"series": "decomposition of an adsorbed fragment, as the crystal changes (reaction: SiHCl₂* → SiHCl* + Cl*; face: (001)-2×1; cover of the other sites: none; other atom's group: H; strain: that of growth on Si; at the two atoms of one dimer (Si–SiHCl₂ and Si–H))", "what_changes": "the crystal", "about": "These values are gathered from the members' own records, and the series may have further members that aren't given here. A pair of members is compared in the methods that have both. The methods disagree on it if two put it in opposite orders, each by more than any stated margin, and it's otherwise too close to tell if one is within that margin. Signs are counted likewise. A percentage is null where the mean size is within the margin. Agreement between methods doesn't show that they're right.", "quantities": [{"quantity": "the barrier from the lowest earlier minimum on the surface to the saddle, in eV", "methods_and_checks": ["Plane-wave PAW DFT on slabs in the DFT code, with no zero-point terms. A learned potential proposed the structures, r²SCAN+rVV10 converged them, and any other method is a single point on those. This sort of step missed our check against measurements. Against a barrier that we estimated from the measured lifetime of SiH₃ on Si(001) and an assumed prefactor, with zero-point terms added and the lowest of our mechanisms, r²SCAN+rVV10 was 0.34 eV too low (36% of its size). On the same structures the error was 0.34 eV (37%) in HSE06-D3(BJ), 0.53 eV (56%) in rev-vdW-DF2, 0.40 eV (43%) in RPBE. RPBE has no dispersion term, so can put a state that dispersion binds, as it does a large adsorbed molecule, far too high. The methods' agreement is therefore also counted without it."], "members": [{"member": "Si", "note": "Its own record lists a doubt.", "r²SCAN+rVV10": 0.6, "HSE06-D3(BJ)": 0.62, "rev-vdW-DF2": 0.53, "RPBE": 0.71}, {"member": "Si₀.₅Ge₀.₅", "note": "Its own record lists a doubt.", "r²SCAN+rVV10": 0.64, "HSE06-D3(BJ)": 0.65, "rev-vdW-DF2": 0.59, "RPBE": 0.77}], "agreement": {"margin": 0.03, "all methods but RPBE": {"on_each_member's_sign": {"agree": 2, "disagree": 0}, "on_each_pair's_order": {"agree": 0, "disagree": 0, "too_close_to_tell": 1}}, "all methods": {"on_each_member's_sign": {"agree": 2, "disagree": 0}, "on_each_pair's_order": {"agree": 0, "disagree": 0, "too_close_to_tell": 1}}, "HSE06-D3(BJ) against r²SCAN+rVV10": {"on_each_member's_sign": {"agree": 2, "disagree": 0}, "on_each_pair's_order": {"agree": 0, "disagree": 0, "too_close_to_tell": 1}, "mean_difference": 0.015, "mean_absolute_difference_as_percent_of_the_mean_size": 2.4, "mean_absolute_difference_in_changes_between_members_as_percent_of_their_mean_size": 25.0}, "rev-vdW-DF2 against r²SCAN+rVV10": {"on_each_member's_sign": {"agree": 2, "disagree": 0}, "on_each_pair's_order": {"agree": 1, "disagree": 0}, "mean_difference": -0.06, "mean_absolute_difference_as_percent_of_the_mean_size": 9.7, "mean_absolute_difference_in_changes_between_members_as_percent_of_their_mean_size": 50.0}, "RPBE against r²SCAN+rVV10": {"on_each_member's_sign": {"agree": 2, "disagree": 0}, "on_each_pair's_order": {"agree": 1, "disagree": 0}, "mean_difference": 0.12, "mean_absolute_difference_as_percent_of_the_mean_size": 19.4, "mean_absolute_difference_in_changes_between_members_as_percent_of_their_mean_size": 50.0}}}, {"quantity": "the largest rise on the whole way from the reactants to the products, any desorption included, in eV", "methods_and_checks": ["Plane-wave PAW DFT on slabs in the DFT code, with no zero-point terms. A learned potential proposed the structures, r²SCAN+rVV10 converged them, and any other method is a single point on those. This sort of step missed our check against measurements. Against a barrier that we estimated from the measured lifetime of SiH₃ on Si(001) and an assumed prefactor, with zero-point terms added and the lowest of our mechanisms, r²SCAN+rVV10 was 0.34 eV too low (36% of its size). On the same structures the error was 0.34 eV (37%) in HSE06-D3(BJ), 0.53 eV (56%) in rev-vdW-DF2, 0.40 eV (43%) in RPBE. RPBE has no dispersion term, so can put a state that dispersion binds, as it does a large adsorbed molecule, far too high. The methods' agreement is therefore also counted without it."], "members": [{"member": "Si", "note": "Its own record lists a doubt.", "r²SCAN+rVV10": 0.6, "HSE06-D3(BJ)": 0.62, "rev-vdW-DF2": 0.53, "RPBE": 0.71}, {"member": "Si₀.₅Ge₀.₅", "note": "Its own record lists a doubt.", "r²SCAN+rVV10": 0.64, "HSE06-D3(BJ)": 0.65, "rev-vdW-DF2": 0.59, "RPBE": 0.77}], "agreement": {"margin": 0.03, "all methods but RPBE": {"on_each_member's_sign": {"agree": 2, "disagree": 0}, "on_each_pair's_order": {"agree": 0, "disagree": 0, "too_close_to_tell": 1}}, "all methods": {"on_each_member's_sign": {"agree": 2, "disagree": 0}, "on_each_pair's_order": {"agree": 0, "disagree": 0, "too_close_to_tell": 1}}, "HSE06-D3(BJ) against r²SCAN+rVV10": {"on_each_member's_sign": {"agree": 2, "disagree": 0}, "on_each_pair's_order": {"agree": 0, "disagree": 0, "too_close_to_tell": 1}, "mean_difference": 0.015, "mean_absolute_difference_as_percent_of_the_mean_size": 2.4, "mean_absolute_difference_in_changes_between_members_as_percent_of_their_mean_size": 25.0}, "rev-vdW-DF2 against r²SCAN+rVV10": {"on_each_member's_sign": {"agree": 2, "disagree": 0}, "on_each_pair's_order": {"agree": 1, "disagree": 0}, "mean_difference": -0.06, "mean_absolute_difference_as_percent_of_the_mean_size": 9.7, "mean_absolute_difference_in_changes_between_members_as_percent_of_their_mean_size": 50.0}, "RPBE against r²SCAN+rVV10": {"on_each_member's_sign": {"agree": 2, "disagree": 0}, "on_each_pair's_order": {"agree": 1, "disagree": 0}, "mean_difference": 0.12, "mean_absolute_difference_as_percent_of_the_mean_size": 19.4, "mean_absolute_difference_in_changes_between_members_as_percent_of_their_mean_size": 50.0}}}, {"quantity": "the reaction energy, in eV", "methods_and_checks": ["Plane-wave PAW DFT on slabs in the DFT code, with no zero-point terms. A learned potential proposed the structures, r²SCAN+rVV10 converged them, and any other method is a single point on those. This sort of step missed our check against measurements. Against a barrier that we estimated from the measured lifetime of SiH₃ on Si(001) and an assumed prefactor, with zero-point terms added and the lowest of our mechanisms, r²SCAN+rVV10 was 0.34 eV too low (36% of its size). On the same structures the error was 0.34 eV (37%) in HSE06-D3(BJ), 0.53 eV (56%) in rev-vdW-DF2, 0.40 eV (43%) in RPBE. RPBE has no dispersion term, so can put a state that dispersion binds, as it does a large adsorbed molecule, far too high. The methods' agreement is therefore also counted without it."], "members": [{"member": "Si", "note": "Its own record lists a doubt.", "r²SCAN+rVV10": -0.81, "HSE06-D3(BJ)": -0.76, "rev-vdW-DF2": -0.7, "RPBE": -0.75}, {"member": "Si₀.₅Ge₀.₅", "note": "Its own record lists a doubt.", "r²SCAN+rVV10": -0.59, "HSE06-D3(BJ)": -0.46, "rev-vdW-DF2": -0.29, "RPBE": -0.34}], "agreement": {"margin": 0.03, "all methods but RPBE": {"on_each_member's_sign": {"agree": 2, "disagree": 0}, "on_each_pair's_order": {"agree": 1, "disagree": 0}}, "all methods": {"on_each_member's_sign": {"agree": 2, "disagree": 0}, "on_each_pair's_order": {"agree": 1, "disagree": 0}}, "HSE06-D3(BJ) against r²SCAN+rVV10": {"on_each_member's_sign": {"agree": 2, "disagree": 0}, "on_each_pair's_order": {"agree": 1, "disagree": 0}, "mean_difference": 0.09, "mean_absolute_difference_as_percent_of_the_mean_size": 12.9, "mean_absolute_difference_in_changes_between_members_as_percent_of_their_mean_size": 36.4}, "rev-vdW-DF2 against r²SCAN+rVV10": {"on_each_member's_sign": {"agree": 2, "disagree": 0}, "on_each_pair's_order": {"agree": 1, "disagree": 0}, "mean_difference": 0.205, "mean_absolute_difference_as_percent_of_the_mean_size": 29.3, "mean_absolute_difference_in_changes_between_members_as_percent_of_their_mean_size": 86.4}, "RPBE against r²SCAN+rVV10": {"on_each_member's_sign": {"agree": 2, "disagree": 0}, "on_each_pair's_order": {"agree": 1, "disagree": 0}, "mean_difference": 0.155, "mean_absolute_difference_as_percent_of_the_mean_size": 22.1, "mean_absolute_difference_in_changes_between_members_as_percent_of_their_mean_size": 86.4}}}]}